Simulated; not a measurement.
{"formula": "MgZr2C", "space_group": "P6_3/mmc", "property": "plasma frequency and Fermi velocity", "method": {"name": "r²SCAN", "program": "The DFT code and BoltzTraP2 26.3.1", "known_error": "In our tests on 28 metals, its plasma frequencies missed the measured ones by 13% in the median and were mostly too high, most of all in the magnets Fe and FeSn, at 1.7 and 2.6 times the measured."}, "notes": ["BoltzTraP2 interpolated the bands from 14079 irreducible k-points. The sums over the Fermi surface are at 300 K, without spin–orbit coupling. The plasma frequency is Drude's, unscreened. All electrons are taken to have one mean free path λ, which isn't calculated. Correlations that make electrons heavier are left out.", "These are the figures of the magnetic order that is given, and can change much with that order."], "caution": "The crystal's structure or ground state is in some doubt; see the notes after the results.", "values": {"plasma_frequency_eV": 3.62, "rms_fermi_velocity_1e5_m_per_s": 3.66, "resistivity_times_mean_free_path_1e-16_ohm_m2": 15.9, "lowest_plasma_frequency_eV": 2.48, "highest_plasma_frequency_eV": 4.07, "resistivity_times_mean_free_path_along_best_axis_1e-16_ohm_m2": 13.1, "resistivity_times_mean_free_path_along_worst_axis_1e-16_ohm_m2": 27.6, "spin_polarisation_of_current_percent": 8}, "structure": {"cell": {"a": 3.331, "c": 15.937}, "sites": [["Mg", "2c", "1/3", "2/3", 0.25], ["Zr", "4f", "1/3", "2/3", 0.5782], ["C", "2a", 0, 0, 0]], "relaxed_in": "r²SCAN", "starting_structure": "a calculated one, made by putting other elements into a structure from the Materials Project or the Crystallography Open Database and relaxing it with the learned potential PET-OMat"}, "ground_state": {"method": "r²SCAN", "program": "dft", "energy_above_hull_meV_per_atom": 29, "magnetic_order": "ferromagnetic", "kind_of_order_is_decided_in_this_method": false}, "notes_on_the_results": {"notes": ["The plasma frequency is 4.07 eV in the ab plane and 2.48 along c, with a root mean square of 3.62.", "The resistivity times λ is 13.1 × 10⁻¹⁶ Ω m² in the ab plane and 27.6 along c, with a harmonic mean of 15.9.", "The mean plasma frequency is 2.66 eV for the majority spin and 2.45 eV for the minority spin, which add in squares. In these sums the two spins have 0.27 and 0.45 states per eV and atom, with root-mean-square velocities of 4.41 and 3.12 × 10⁵ m/s. With one relaxation time, the current's spin polarisation is 8%, in favour of the majority spin.", "The remaining notes are on the crystal's structure and ground state.", "The crystal lies 29 meV per atom above another structure of this formula, one from Alexandria in space group R-3m.", "The magnetic order is undecided, since a rougher run with opposed spins, which are slight within the atomic spheres, ended near or below parallel spins and wasn't followed up. DFT often gives a metal weak moments that the real one lacks, so this one's may not be real."]}, "run_times": {"this_property": ["r²SCAN single point with band energies, 29 runs (8 atoms, 900 k-points, spin-polarised): from 13 s (bands at 48 k-points) to 64 s (bands at 1,173 k-points) on 16 vCPUs (AMD EPYC), summing to 17 min.", "BoltzTraP2, band interpolation and Boltzmann transport, 5 runs (8 atoms): from 5 s (11 bands, 48 irreducible k-points) to 36 s (13 bands, 1,960 irreducible k-points) on 4 vCPUs (Intel Xeon), summing to 68 s.", "BoltzTraP2, band interpolation and Boltzmann transport, 2 runs (8 atoms, 13 bands): 2.8 min (4,923 irreducible k-points) and 37 min (14,079 irreducible k-points) on 32 vCPUs.", "Together these used 26 vCPU-hours."]}}